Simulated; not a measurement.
{"formula": "Cs2Cu3SnF12", "space_group": "R-3m", "property": "magnetic ordering temperature, exchange couplings and magnons", "method": {"name": "r²SCAN+U (U = 3 eV on Cu) fit to collinear orders' energies, with a classical Monte Carlo", "program": "The DFT code and UppASD 6.0.2", "known_error": "Our tests had too few crystals with such spins to give its error."}, "notes": ["These values belong to the calculated collinear order, which may well not be the real one, and another order would have others.", "The couplings are from the energies of collinear orders, with the relaxed crystal held. 11 runs were made, in cells of up to 36 atoms. The k-meshes have 18 to 50 points. The order's distortion, which is averaged out of the structure, is left out of these runs too. It lowers the calculated order, so the model can understate that order's stability and its ordering temperature.", "The Curie–Weiss temperature is much rougher than an ordering temperature, and can have the wrong sign where couplings compete.", "With the same couplings, quantum spins S would have mean-field and Curie–Weiss temperatures (S + 1)/S times as large as these classical ones.", "With a U the couplings and magnons may still be too strong. Classical spins order too low, which can hide that in the temperature.", "The values leave out spin–orbit coupling.", "The remaining notes are on the crystal's structure and ground state.", "A non-collinear magnetic order, of which none was calculated, may be lower.", "In our tests on five chlorides and bromides, the gap in r²SCAN with a U was up to 1.5 eV too narrow. We have tested no fluoride, whose gap may be several eV too narrow.", "r²SCAN+U can choose the wrong magnetic order, or give one to a crystal that really has none."], "caution": "Some of these results are doubtful; see the notes after them.", "structure": {"cell": {"a": 7.13, "c": 20.276}, "sites": [["Cs", "6c", 0, 0, 0.394], ["Cu", "9d", 0.5, 0, 0.5], ["Sn", "3a", 0, 0, 0], ["F", "18h", 0.1301, 0.8699, 0.1828], ["F", "18h", 0.133, 0.867, 0.9459]], "relaxed_in": "r²SCAN+U (U = 3 eV on Cu)", "starting_structure": "a calculated one from the Materials Project"}, "values": {"neel_temperature_K": null}, "ground_state": {"method": "r²SCAN+U", "program": "dft", "energy_above_hull_meV_per_atom": 0, "magnetic_order": "antiferromagnetic"}, "notes_on_the_results": {"notes": ["Without a U, this fit gave KCuF₃ five times its measured temperature, so with spins on Cu none of the figures below is given as a value.", "They are fitted to E = −Σ J e·e over pairs of unit vectors, so a positive J favours parallel spins. There are 5 couplings, out to 7.1 Å, which take in those of longer bonds. Of the couplings, 3 are too small to tell from none, and taken as none. The fit misses the energies by 0.04 meV per spin, where those energies span 22 meV per spin. The spins are Cu 1.0 μB, by the orders' net moments. One of the orders lies 0.46 meV per spin below the calculated order.", "The chief couplings in meV, each with the first atom's number of such neighbours and how their spins lie: Cu–Cu −8.1 (4 at 3.56 Å, 67% opposed), −0.28 (4 at 6.17 Å, 33% opposed).", "All of one atom's couplings add up to: Cu +10.5 meV. In such a sum each counts as positive where it favours this order. In the model, parallel spins lie 22 meV per spin above this order, with the structure held.", "Cooled in UppASD, the model ends in a spiral or canted state, 3.2 meV per spin below this order. That gain is 37.7% of the cooled state's energy. In that state the Cu–Cu pairs at 3.56 Å that are parallel in this order have a mean cosine of −0.50, and the Cu–Cu pairs at 3.56 Å that are opposed in this order have a mean cosine of −0.50.", "In a classical Monte Carlo (UppASD) the cooled state orders at 7.8 K, against 65 K in mean field. That state isn't the collinear order that was calculated. In one direction its order has next to no stiffness, since its layers or chains are hardly coupled or since couplings cancel, and a lone layer or chain of such spins never quite orders. So the Monte Carlo's figure is only an estimate: the temperature at which the order spreads across the finite sample that was simulated, or across one of its layers. Whether and where the real crystal orders would depend on its anisotropy and on quantum fluctuations, which are left out. The Curie–Weiss temperature is −130 K for these classical spins.", "The remaining notes are on the crystal's structure and ground state.", "In its magnetic order, a distortion shifts atoms by up to 0.02 Å, which is averaged out in the structure that is given."]}, "run_times": {"this_property": ["r²SCAN+U single point, 10 runs (spin-polarised): from 12 s (18 atoms, 50 k-points) to 29 s (36 atoms, 18 k-points) on 16 vCPUs (AMD EPYC), summing to 3.2 min.", "r²SCAN+U single point (18 atoms, 50 k-points, spin-polarised): 23 s on 4 vCPUs (AMD EPYC).", "UppASD, classical Heisenberg Monte Carlo temperature scan with the model's ground state (6 spins and 24 couplings per cell, supercells of some thousands of spins): 2.1 min on 16 vCPUs (AMD EPYC).", "Together these used 88 vCPU-minutes."]}}